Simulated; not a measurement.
{"material": "amorphous Dy₀.₆Zr₀.₄O₁.₇ on GaN", "family": "amorphous insulators on GaN and silicon carbide", "design": {"channel": "GaN", "host": "Dy", "guest": "Zr", "share": 0.4, "nitrogen": 0}, "what": "one cell of amorphous Dy₀.₆Zr₀.₄O₁.₇", "formula": "Dy22Zr15O63", "method": "Quenched from the melt with the learned potential PET-MAD, which also gave the vibrations, and relaxed with its cell in r²SCAN (our DFT code). The gap with vibrations is from one snapshot, so its difference from the gap at rest is noisy. A gap is at Γ. It passes over one filled level for every 20 anions, and up to as many empty ones that are spread over fewer than ten atoms. The optical permittivity is from r²SCAN in VASP.", "check_against_measurements": {"summary": "Barriers for holes were compared with 18 photoemission values from three groups, mostly of simple oxides on GaN. A change of insulator within one group's values was 0.63 eV off, against 1.03 eV for predicting no change, but among the metal oxides alone it was hardly better than predicting no change. Barriers for electrons failed the same check (1.6 eV off, no better than no change), and oxynitrides, the interface's own dipole and the other properties are unchecked.", "properties": {"barrier for holes": {"bar": "missed, with an error in a change of 0.63 eV, where 0.5 was allowed and predicting no change gives 1.03", "least_change_taken_as_resolved": "0.65 eV"}}, "failed": {"barrier for electrons": "an error in a change of 1.63 eV, against a bar of 0.50 and 1.60 for predicting no change"}}, "known_limit": "Against 12 measured cases on GaN and SiC, ten of this method's conduction edges were within about 0.8 eV, as often high as low. MgO's was about 3 eV too low, and that of an oxide of Al and Ti 1.5 eV too high. So a change in the barrier for electrons between insulators was no better than predicting none. Where our DFT code holds a lanthanide's 4f shell in the core, it uses pslibrary's PAW files with an added f projector. That projector was set by agreement with VASP, so a repeat in VASP isn't wholly independent.", "caveats": ["The learned potential treated Dy as Y. DFT has Dy with its 4f shell in the core, so the edges leave out any 4f levels.", "By our own rule, a cell is partly crystallised if its cations' strongest Bragg peak is over half a perfect crystal's. Glassy ones have 0.15 to 0.4 of it, and some lie between.", "The hybrid's gaps of these glasses can miss those of real films by about 2 eV either way. Silica's is 9.9 eV against a measured 8.9 (Afanas'ev and Stesmans, 2000), and MgO's barriers on GaN are 2.3 eV for holes and 0.1 for electrons, against a measured 1.2 and 2.8 (Supardan and colleagues, 2019)."], "quench_ps": 14.4, "partly_crystallised": false, "density_g_cm3": 6.876, "optical_permittivity_zz": 3.99, "gap_ev": {"r2scan": 4.355, "hse06": 5.383, "dielectric_dependent_pbe0": 6.134, "dielectric_dependent_pbe0_with_vibrations": 5.968}, "cations": {"Dy": {"anions_around": 6.091, "median_bond_angstrom": 2.265}, "Zr": {"anions_around": 6.4, "median_bond_angstrom": 2.132}}, "largest_force_left_ev_angstrom": 0.21, "structure_from_learned_potential": {"lattice_angstrom": [[11.345, 0.0, 0.0], [0.0, 11.345, 0.0], [0.0, 0.0, 11.345]], "sites_fractional": [["O", 0.5846, 0.0104, 0.1269], ["Dy", 0.3648, 0.1723, 0.5113], ["Dy", 0.8003, 0.734, 0.5922], ["O", 0.6877, 0.4927, 0.507], ["Dy", 0.0951, 0.9507, 0.6159], ["O", 0.6279, 0.4554, 0.304], ["O", 0.2095, 0.5802, 0.0363], ["Dy", 0.6153, 0.1335, 0.7461], ["O", 0.8082, 0.9564, 0.116], ["Zr", 0.686, 0.2925, 0.4251], ["Dy", 0.3317, 0.8863, 0.3073], ["O", 0.1378, 0.0576, 0.1486], ["O", 0.6219, 0.7866, 0.8719], ["O", 0.5264, 0.3056, 0.7602], ["O", 0.4383, 0.7626, 0.4263], ["Dy", 0.2978, 0.4508, 0.4221], ["O", 0.6571, 0.2651, 0.9771], ["O", 0.5799, 0.7383, 0.1079], ["Dy", 0.0325, 0.7468, 0.3899], ["O", 0.9443, 0.5585, 0.2507], ["O", 0.3951, 0.7398, 0.9139], ["Dy", 0.0739, 0.1238, 0.9644], ["O", 0.0873, 0.54, 0.7821], ["O", 0.2281, 0.2435, 0.0065], ["O", 0.9518, 0.8576, 0.5318], ["O", 0.555, 0.9362, 0.3493], ["O", 0.0323, 0.3156, 0.5731], ["O", 0.563, 0.5449, 0.7716], ["O", 0.9425, 0.1029, 0.5577], ["Zr", 0.845, 0.9978, 0.4461], ["Zr", 0.9591, 0.2099, 0.7042], ["Zr", 0.5387, 0.6018, 0.4126], ["O", 0.6055, 0.7197, 0.5939], ["O", 0.693, 0.26, 0.5905], ["O", 0.4767, 0.0757, 0.8873], ["O", 0.327, 0.3991, 0.8548], ["Zr", 0.4105, 0.441, 0.7101], ["O", 0.6936, 0.6872, 0.3533], ["Dy", 0.1544, 0.415, 0.9311], ["O", 0.1722, 0.7977, 0.6929], ["O", 0.0792, 0.2796, 0.2594], ["O", 0.5128, 0.4932, 0.0473], ["O", 0.9951, 0.9569, 0.9994], ["Zr", 0.8018, 0.5414, 0.3599], ["Dy", 0.8407, 0.8725, 0.9239], ["O", 0.0712, 0.8015, 0.2075], ["Zr", 0.5472, 0.8901, 0.5317], ["Dy", 0.2927, 0.7204, 0.5615], ["Dy", 0.257, 0.1991, 0.1983], ["O", 0.1667, 0.5835, 0.4761], ["Zr", 0.0735, 0.2002, 0.4271], ["Zr", 0.8359, 0.3434, 0.942], ["O", 0.7589, 0.4328, 0.0985], ["Dy", 0.9299, 0.362, 0.1923], ["O", 0.3594, 0.8298, 0.1352], ["O", 0.8681, 0.5452, 0.679], ["Zr", 0.5975, 0.3714, 0.1471], ["Zr", 0.99, 0.9585, 0.1815], ["O", 0.8617, 0.7625, 0.7675], ["O", 0.6801, 0.2186, 0.21], ["O", 0.8918, 0.2047, 0.0555], ["O", 0.0476, 0.0733, 0.7714], ["Zr", 0.9211, 0.6135, 0.8421], ["Dy", 0.7034, 0.4297, 0.6928], ["O", 0.7778, 0.4952, 0.871], ["O", 0.7336, 0.0368, 0.8905], ["Dy", 0.0256, 0.6466, 0.0958], ["O", 0.1926, 0.8429, 0.4418], ["Dy", 0.3875, 0.6378, 0.1073], ["Dy", 0.4303, 0.2524, 0.9408], ["O", 0.0142, 0.2905, 0.8592], ["Dy", 0.2131, 0.6984, 0.8495], ["Dy", 0.0346, 0.5061, 0.5964], ["Dy", 0.6848, 0.8435, 0.2274], ["O", 0.5127, 0.2487, 0.3959], ["O", 0.8037, 0.2629, 0.779], ["O", 0.3399, 0.6132, 0.7239], ["O", 0.9134, 0.6184, 0.4753], ["Dy", 0.4886, 0.8948, 0.991], ["O", 0.7133, 0.1084, 0.3937], ["O", 0.2478, 0.2715, 0.3845], ["Zr", 0.546, 0.1076, 0.2817], ["O", 0.3671, 0.0744, 0.3126], ["O", 0.9775, 0.4604, 0.0145], ["O", 0.8355, 0.6899, 0.0084], ["O", 0.3226, 0.3425, 0.5925], ["Dy", 0.6596, 0.6115, 0.982], ["O", 0.0391, 0.7243, 0.922], ["O", 0.184, 0.0946, 0.518], ["O", 0.434, 0.5328, 0.5334], ["O", 0.7228, 0.9172, 0.5575], ["Zr", 0.5031, 0.7136, 0.7581], ["O", 0.9803, 0.0724, 0.3346], ["O", 0.8676, 0.8696, 0.3175], ["Zr", 0.7232, 0.1092, 0.0531], ["O", 0.4037, 0.5571, 0.2935], ["O", 0.5074, 0.0563, 0.5932], ["O", 0.8477, 0.3623, 0.3681], ["O", 0.4235, 0.839, 0.6571], ["O", 0.4523, 0.2445, 0.1414]]}, "structure_after_r2scan": {"lattice_angstrom": [[11.079, 0.564, 0.251], [0.564, 11.078, -0.1], [0.251, -0.1, 11.749]], "sites_fractional": [["O", 0.5874, 0.9862, 0.1682], ["Dy", 0.3318, 0.1862, 0.4984], ["Dy", 0.8283, 0.7489, 0.6255], ["O", 0.7172, 0.4913, 0.5078], ["Dy", 0.0936, 0.9563, 0.5968], ["O", 0.6497, 0.4615, 0.2926], ["O", 0.1954, 0.5338, 0.0593], ["Dy", 0.6301, 0.1472, 0.6546], ["O", 0.826, 0.9737, 0.1244], ["Zr", 0.6538, 0.3422, 0.4352], ["Dy", 0.3054, 0.9132, 0.3039], ["O", 0.1668, 0.0305, 0.2201], ["O", 0.5994, 0.7531, 0.9058], ["O", 0.4731, 0.2263, 0.7525], ["O", 0.4586, 0.8003, 0.4117], ["Dy", 0.3323, 0.4487, 0.3896], ["O", 0.6313, 0.2645, 0.9805], ["O", 0.5813, 0.7181, 0.1631], ["Dy", 0.0537, 0.7441, 0.3933], ["O", 0.9231, 0.5157, 0.2354], ["O", 0.3662, 0.7411, 0.9128], ["Dy", 0.0619, 0.1241, 0.9403], ["O", 0.1109, 0.5271, 0.7797], ["O", 0.2198, 0.2142, 0.9948], ["O", 0.948, 0.8657, 0.5286], ["O", 0.6584, 0.9498, 0.3801], ["O", 0.0267, 0.3232, 0.5672], ["O", 0.55, 0.5211, 0.769], ["O", 0.9178, 0.1071, 0.562], ["Zr", 0.829, 0.997, 0.4473], ["Zr", 0.959, 0.2181, 0.6887], ["Zr", 0.5399, 0.6364, 0.3272], ["O", 0.6381, 0.7203, 0.6403], ["O", 0.5878, 0.3389, 0.6014], ["O", 0.5154, 0.0508, 0.9713], ["O", 0.3355, 0.4019, 0.8588], ["Zr", 0.4205, 0.4127, 0.7071], ["O", 0.7093, 0.6901, 0.362], ["Dy", 0.1533, 0.4014, 0.9317], ["O", 0.1583, 0.7844, 0.6712], ["O", 0.0546, 0.2643, 0.233], ["O", 0.519, 0.5091, 0.0309], ["O", 0.0427, 0.9568, 0.0213], ["Zr", 0.8284, 0.5416, 0.3824], ["Dy", 0.8881, 0.8696, 0.9527], ["O", 0.0837, 0.7788, 0.2096], ["Zr", 0.5575, 0.8793, 0.5413], ["Dy", 0.3193, 0.7149, 0.5456], ["Dy", 0.2476, 0.2034, 0.1958], ["O", 0.1925, 0.5908, 0.4582], ["Zr", 0.0377, 0.2205, 0.4047], ["Zr", 0.8102, 0.333, 0.9302], ["O", 0.7438, 0.4223, 0.0795], ["Dy", 0.8695, 0.322, 0.1972], ["O", 0.3501, 0.8121, 0.1518], ["O", 0.899, 0.5507, 0.6776], ["Zr", 0.5623, 0.382, 0.1443], ["Zr", 0.0058, 0.9563, 0.1953], ["O", 0.8608, 0.7585, 0.7995], ["O", 0.6703, 0.2138, 0.2099], ["O", 0.8912, 0.2085, 0.034], ["O", 0.0597, 0.0745, 0.7557], ["Zr", 0.9358, 0.5901, 0.8426], ["Dy", 0.7199, 0.4643, 0.686], ["O", 0.7735, 0.5061, 0.8649], ["O", 0.7726, 0.0304, 0.9036], ["Dy", 0.0137, 0.6241, 0.1078], ["O", 0.1971, 0.8489, 0.4455], ["Dy", 0.3544, 0.6249, 0.0823], ["Dy", 0.4307, 0.2307, 0.9374], ["O", 0.9938, 0.296, 0.8447], ["Dy", 0.2043, 0.6968, 0.8228], ["Dy", 0.0872, 0.5003, 0.5934], ["Dy", 0.7272, 0.8351, 0.2223], ["O", 0.4878, 0.2859, 0.3851], ["O", 0.7827, 0.2727, 0.7465], ["O", 0.3494, 0.6058, 0.7021], ["O", 0.9432, 0.6163, 0.4791], ["Dy", 0.4844, 0.8703, 0.0299], ["O", 0.6951, 0.1593, 0.4534], ["O", 0.2168, 0.2938, 0.3714], ["Zr", 0.5689, 0.1049, 0.3149], ["O", 0.3872, 0.0863, 0.32], ["O", 0.9634, 0.4805, 0.9857], ["O", 0.8269, 0.7265, 0.0694], ["O", 0.3037, 0.3756, 0.5809], ["Dy", 0.6823, 0.6108, 0.0174], ["O", 0.0385, 0.7081, 0.9342], ["O", 0.1632, 0.1047, 0.4947], ["O", 0.4577, 0.5642, 0.4637], ["O", 0.716, 0.9446, 0.5958], ["Zr", 0.5014, 0.7024, 0.7711], ["O", 0.9422, 0.0859, 0.3335], ["O", 0.892, 0.8665, 0.3205], ["Zr", 0.6841, 0.0908, 0.0425], ["O", 0.4194, 0.5328, 0.2404], ["O", 0.4894, 0.0564, 0.5503], ["O", 0.8562, 0.3356, 0.3856], ["O", 0.4264, 0.8339, 0.6565], ["O", 0.4196, 0.2846, 0.13]]}, "run_times": ["r²SCAN and HSE06 on the channel's crystal in our DFT code (4 atoms): 11 s on 16 vCPUs (Intel Xeon).", "melt, quench and vibrations of the glass with PET-MAD, 6 runs (100 atoms): 1,843 to 2,062 s each on 4 vCPUs (AMD EPYC).", "r²SCAN relaxation of the glass in our DFT code, 6 runs (100 atoms): 295 to 882 s each on 16 vCPUs (Intel Xeon).", "levels of the glass in our DFT code, once with HSE06 and twice with dielectric-dependent PBE0, 6 runs (100 atoms): 363 to 774 s each on 16 vCPUs (Intel Xeon).", "melt and quench of the insulator on the channel with PET-MAD, 10 runs (285 atoms): 1,331 to 2,233 s each on 16 vCPUs (AMD EPYC).", "r²SCAN relaxation of the stack in our DFT code, 10 runs (375 atoms): 444 to 1,521 s each on 16 vCPUs (Intel Xeon)."]}